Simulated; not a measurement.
{"formula": "Y2PdGa", "space_group": "P4/mmm", "property": "plasma frequency and Fermi velocity", "method": {"name": "r²SCAN", "program": "The DFT code and BoltzTraP2 26.3.1", "known_error": "In our tests on 28 metals, its plasma frequencies missed the measured ones by 13% in the median and were mostly too high, most of all in the magnets Fe and FeSn, at 1.7 and 2.6 times the measured."}, "notes": ["BoltzTraP2 interpolated the bands from 224 irreducible k-points. The sums over the Fermi surface are at 300 K, without spin–orbit coupling. The plasma frequency is Drude's, unscreened. All electrons are taken to have one mean free path λ, which isn't calculated. Correlations that make electrons heavier are left out."], "structure": {"cell": {"a": 3.526, "c": 7.124}, "sites": [["Y", "2g", 0, 0, 0.2423], ["Pd", "1c", 0.5, 0.5, 0], ["Ga", "1d", 0.5, 0.5, 0.5]], "relaxed_in": "r²SCAN", "starting_structure": "a calculated one from the Alexandria database"}, "values": {"plasma_frequency_eV": 3.75, "rms_fermi_velocity_1e5_m_per_s": 4.57, "resistivity_times_mean_free_path_1e-16_ohm_m2": 17.5, "lowest_plasma_frequency_eV": 3.02, "highest_plasma_frequency_eV": 4.07, "resistivity_times_mean_free_path_along_best_axis_1e-16_ohm_m2": 15.7, "resistivity_times_mean_free_path_along_worst_axis_1e-16_ohm_m2": 22.8}, "ground_state": {"method": "r²SCAN", "program": "dft", "energy_above_hull_meV_per_atom": 71, "magnetic_order": "none"}, "notes_on_the_results": {"notes": ["The plasma frequency is 4.07 eV in the ab plane and 3.02 along c, with a root mean square of 3.75. On their own k-mesh, these sums have 0.57 states per eV and atom at the Fermi level.", "The resistivity times λ is 15.7 × 10⁻¹⁶ Ω m² in the ab plane and 22.8 along c, with a harmonic mean of 17.5.", "The remaining notes are on the crystal's structure and ground state.", "Another structure of this formula, one from Alexandria in space group P2_1/m, lies 25 meV per atom below the crystal."]}, "run_times": {"this_property": ["r²SCAN single point with band energies, 3 runs (4 atoms, 486 k-points): from 10 s (bands at 92 k-points) to 14 s (bands at 224 k-points) on 4 vCPUs (Intel Xeon), summing to 34 s.", "BoltzTraP2, band interpolation and Boltzmann transport, 2 runs (4 atoms): 5 s (5 bands, 92 irreducible k-points) and 5 s (4 bands, 224 irreducible k-points) on 4 vCPUs (AMD EPYC).", "Together these used 2.9 vCPU-minutes."]}}